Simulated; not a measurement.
{"material": "amorphous SiO₂/largely crystalline HfO₂ with an oxide layer of Sm", "family": "dipole layers between amorphous silica and largely crystalline hafnia", "design": {"dopant": "Sm", "codopant": null, "share": 50}, "added_cations_1e14_per_cm2": {"Sm": 7.26}, "method": "Learned potentials made this structure. NEP89 quenched the two films, and PET-MAD relaxed them, and then, with every mass set to 25 u, melted the middle of the stack at 5000 K, held it at 3200 K for 4.5 ps, cooled it to 1400 K in 9 ps and then to 100 K, and relaxed it. r²SCAN in our DFT code at 500 eV (PAW, Γ point, dipole correction) then relaxed it for up to 12 steps, towards 0.12 eV/Å. Atoms tagged 0 stayed where the potentials put them, and those tagged 2 moved as one body. The undoped stacks' and crystalline oxides' values were calculated beforehand in our DFT code, with the same PAW files. A threshold shift is the vacuum step of a blank, which is the same stack with a layer of HfO₂, less this stack's. The learned potential is poor for open 4f shells, so it melted Y in place of Sm, and only the DFT relaxation tells the two apart. There Sm is trivalent, with its 4f electrons held in the core, so their levels are left out of the gap.", "check_against_measurements": "This method missed its check: for six elements, differences between mean shifts were 0.32 V off, where 0.25 was allowed and predicting no change gives 0.44. That supports a large change's direction, and not its size. The other quantities are unchecked. No measured shift was compared for Sm.", "limits": "There is no silicon channel, gate metal or fixed charge, and the layer was put at the interface by hand. The potentials have no explicit long-range electrostatics. PET-MAD's energies favour large dipoles more than r²SCAN's do, so it probably exaggerates differences between layers. The slab's free faces can set its gap. The melt's height is fixed by an assumed volume for each oxide, which the added thickness mostly repeats.", "note": "This is one small glass. Its step scatters from glass to glass by 0.6 to 1.2 V, depending on the layer, so only the mean of many is a prediction. A state's shares are as our DFT code divides it among the atoms, and another division would give other shares.", "caution": "Some of these results are doubtful; see the notes after them.", "zero_of_the_shifts": "The blank only adds HfO₂ to HfO₂, which should shift nothing, yet its vacuum step lies 0.26 ± 0.05 V from that of the stack with no layer, for an unknown cause. So the zero of these shifts is unsure by about that much, and those from the blank were mostly more negative than the measured ones.", "threshold_shift_of_all_cells_V": {"mean": -0.612, "standard_error": 0.08, "cells": 127, "mean_from_the_stack_with_no_layer": -0.344}, "r2SCAN": {"vacuum_step_hafnia_less_silica_eV": 1.123, "slab_gap_eV": 2.742, "highest_filled_state_shares": {"O": 0.95, "Si": 0.0, "Hf": 0.05, "Sm": 0.0}, "lowest_empty_state_shares": {"O": 0.61, "Si": 0.37, "Hf": 0.0, "Sm": 0.01}, "threshold_shift_V": -2.007, "largest_force_left_eV_per_angstrom": 0.08, "dopants": {"Sm": {"effective_coordination_number": 4.94, "oxygen_bond_angstrom": 2.294, "share_of_its_oxygens_on_Si": 0.37, "share_of_its_oxygens_on_Hf": 0.59}}, "Si_O_Si_bridges": 42, "oxygens_on_one_Si": 11, "O_O_bonds": 0}, "structure_from_the_learned_potentials": {"cell_angstrom": [10.5, 10.5, 29.0], "elements": "O Si O O O O Si O O O Si O O Si O O Si Si Si O O Si O O O Si Si O Si O O O Si O O Si Si O O Si O Si O Si O O O O Si Si O O Si O O Si O O Si O O O O O O O Si O O O Si O O O Hf O O O O O Hf O O Hf O O Hf O O O Hf O O O Hf O O O Hf O Hf O O O O O O O O O O O Hf O O Hf Hf Hf O O Hf O O Hf Hf Hf Hf Hf Hf Hf O O O Hf Hf Hf O O O O O O Hf O O O O O O O O O O O Sm Sm Sm O Sm O Sm Sm Sm Sm", "tags": "01001000101100110111010010110011010010011000100000010010000101110110111111221222111211221221211221211122211212222211212222212122211111112111121211111111111111111111", "positions_angstrom": [[7.891, 5.193, 6.168], [9.404, 1.811, 10.179], [6.822, 0.282, 7.897], [1.609, 0.13, 7.848], [1.819, 1.481, 10.133], [0.536, 1.276, 5.726], [8.693, 3.921, 6.832], [8.406, 7.182, 7.869], [3.274, 8.546, 12.329], [0.491, 7.145, 7.761], [9.05, 4.668, 9.961], [7.862, 1.803, 9.683], [2.058, 3.404, 5.218], [9.74, 7.282, 8.807], [9.898, 6.082, 9.892], [6.834, 8.707, 9.834], [4.563, 2.6, 8.106], [2.143, 7.844, 11.408], [2.498, 2.933, 13.804], [7.691, 4.926, 10.694], [5.439, 8.671, 7.601], [9.931, 9.403, 10.948], [3.94, 5.146, 5.079], [1.858, 6.798, 5.488], [1.87, 6.389, 11.952], [4.308, 0.776, 5.777], [6.911, 6.986, 13.745], [9.78, 8.772, 9.454], [6.03, 9.64, 8.751], [7.02, 7.79, 5.695], [5.928, 2.09, 11.57], [3.783, 0.722, 11.754], [7.302, 1.797, 8.163], [9.748, 0.532, 11.122], [4.41, 7.724, 5.333], [0.564, 7.515, 6.165], [7.088, 8.699, 11.451], [9.622, 7.086, 5.537], [4.414, 2.258, 5.029], [3.095, 2.019, 10.945], [7.848, 5.69, 13.865], [1.221, 1.483, 8.65], [6.127, 2.892, 8.204], [3.434, 6.524, 5.815], [5.149, 4.939, 12.622], [3.928, 3.719, 7.152], [5.436, 10.142, 5.42], [4.317, 1.161, 7.369], [8.194, 6.815, 6.288], [3.628, 3.622, 5.563], [8.135, 2.38, 6.879], [3.8, 3.62, 14.466], [0.884, 2.815, 6.147], [3.536, 6.479, 7.425], [10.13, 1.462, 8.784], [1.424, 10.497, 6.226], [8.848, 4.271, 8.392], [2.868, 0.084, 5.49], [5.616, 8.594, 5.984], [9.789, 3.325, 10.655], [0.703, 9.109, 5.907], [6.509, 7.416, 12.202], [2.764, 3.054, 12.105], [5.143, 0.041, 9.779], [10.112, 3.799, 6.058], [4.0, 2.663, 9.677], [3.539, 6.597, 9.005], [1.507, 2.741, 7.663], [4.442, 5.587, 9.719], [0.892, 8.926, 11.442], [5.407, 0.632, 11.296], [2.699, 7.699, 9.778], [1.026, 6.406, 17.936], [5.154, 9.173, 18.906], [10.067, 0.616, 22.442], [8.32, 9.999, 22.155], [8.35, 6.264, 17.821], [6.568, 9.677, 23.967], [8.318, 7.276, 21.963], [8.315, 2.026, 21.955], [8.109, 2.523, 16.34], [3.024, 0.694, 20.362], [10.414, 3.171, 19.175], [4.816, 8.53, 23.544], [10.286, 5.91, 20.236], [10.047, 0.899, 20.362], [1.316, 8.532, 23.548], [1.316, 4.753, 22.157], [2.967, 6.827, 15.291], [4.816, 10.0, 22.152], [8.316, 3.277, 23.541], [6.629, 1.076, 20.119], [8.317, 4.751, 22.155], [5.56, 3.734, 19.192], [9.843, 4.996, 18.417], [3.068, 1.985, 23.911], [3.071, 7.236, 23.92], [9.68, 3.877, 16.584], [6.567, 5.865, 22.446], [1.588, 0.785, 18.059], [6.4, 0.275, 18.082], [8.669, 8.818, 11.78], [4.814, 4.752, 22.156], [6.563, 7.237, 23.915], [6.566, 1.985, 23.909], [3.174, 6.001, 20.288], [2.732, 8.494, 19.789], [4.813, 7.277, 21.96], [4.551, 1.098, 18.236], [4.814, 2.026, 21.955], [10.063, 1.984, 23.914], [1.316, 10.001, 22.154], [3.066, 0.616, 22.44], [1.313, 7.279, 21.965], [8.239, 1.284, 18.093], [8.525, 2.161, 19.858], [8.318, 8.529, 23.546], [4.515, 2.337, 19.884], [3.065, 9.678, 23.968], [1.313, 2.028, 21.958], [4.815, 3.277, 23.541], [10.068, 9.676, 23.971], [10.064, 7.234, 23.923], [1.516, 6.911, 19.846], [10.066, 5.867, 22.449], [1.316, 1.915, 19.772], [1.315, 3.279, 23.543], [6.568, 0.614, 22.44], [3.065, 5.867, 22.448], [3.053, 9.994, 13.725], [7.623, 8.286, 14.42], [6.823, 9.223, 16.771], [5.092, 6.557, 17.952], [6.593, 5.172, 18.405], [4.758, 7.356, 19.814], [3.197, 10.062, 18.619], [6.566, 4.425, 23.969], [8.162, 4.058, 19.208], [6.348, 6.226, 20.244], [2.788, 3.226, 19.724], [4.7, 9.739, 14.7], [10.066, 4.424, 23.971], [1.356, 7.595, 16.185], [3.064, 4.425, 23.971], [1.561, 9.291, 14.769], [5.591, 6.592, 14.642], [6.395, 1.315, 16.279], [6.325, 10.037, 12.107], [10.277, 6.639, 15.368], [6.747, 4.131, 16.623], [9.019, 0.78, 15.476], [2.226, 1.372, 14.202], [7.974, 3.085, 14.424], [1.278, 3.973, 13.996], [4.734, 7.924, 16.243], [8.646, 7.856, 16.408], [3.301, 5.723, 13.472], [10.41, 8.944, 16.897], [5.758, 4.174, 10.833], [2.882, 8.83, 17.07], [6.079, 4.211, 14.511], [6.962, 10.394, 14.782], [0.535, 0.319, 16.09], [9.745, 4.679, 14.519]]}, "structure_after_r2SCAN": {"cell_angstrom": [10.5, 10.5, 29.0], "elements": "O Si O O O O Si O O O Si O O Si O O Si Si Si O O Si O O O Si Si O Si O O O Si O O Si Si O O Si O Si O Si O O O O Si Si O O Si O O Si O O Si O O O O O O O Si O O O Si O O O Hf O O O O O Hf O O Hf O O Hf O O O Hf O O O Hf O O O Hf O Hf O O O O O O O O O O O Hf O O Hf Hf Hf O O Hf O O Hf Hf Hf Hf Hf Hf Hf O O O Hf Hf Hf O O O O O O Hf O O O O O O O O O O O Sm Sm Sm O Sm O Sm Sm Sm Sm", "tags": "01001000101100110111010010110011010010011000100000010010000101110110111111221222111211221221211221211122211212222211212222212122211111112111121211111111111111111111", "positions_angstrom": [[7.891, 5.193, 6.168], [9.412, 1.81, 10.159], [6.822, 0.282, 7.897], [1.609, 0.13, 7.848], [1.784, 1.492, 10.135], [0.536, 1.276, 5.726], [8.693, 3.921, 6.832], [8.406, 7.182, 7.869], [3.235, 8.479, 12.326], [0.491, 7.145, 7.761], [9.095, 4.664, 9.962], [7.864, 1.832, 9.679], [2.058, 3.404, 5.218], [9.74, 7.282, 8.807], [9.934, 6.076, 9.863], [6.842, 8.708, 9.817], [4.563, 2.6, 8.106], [2.1, 7.856, 11.363], [2.401, 2.944, 13.72], [7.784, 4.932, 10.763], [5.439, 8.671, 7.601], [9.906, 9.404, 10.941], [3.94, 5.146, 5.079], [1.858, 6.798, 5.488], [1.751, 6.395, 11.821], [4.308, 0.776, 5.777], [6.742, 7.033, 13.751], [9.769, 8.773, 9.442], [6.03, 9.64, 8.751], [7.02, 7.79, 5.695], [5.868, 2.032, 11.588], [3.719, 0.678, 11.69], [7.302, 1.797, 8.163], [9.72, 0.531, 11.105], [4.41, 7.724, 5.333], [0.564, 7.515, 6.165], [7.064, 8.67, 11.445], [9.622, 7.086, 5.537], [4.414, 2.258, 5.029], [3.084, 2.014, 10.919], [7.684, 5.752, 13.946], [1.221, 1.483, 8.65], [6.127, 2.892, 8.204], [3.434, 6.524, 5.815], [5.068, 4.964, 12.664], [3.928, 3.719, 7.152], [5.436, 10.142, 5.42], [4.317, 1.161, 7.369], [8.194, 6.815, 6.288], [3.628, 3.622, 5.563], [8.135, 2.38, 6.879], [3.669, 3.56, 14.479], [0.884, 2.815, 6.147], [3.536, 6.479, 7.425], [10.123, 1.446, 8.757], [1.424, 10.497, 6.226], [8.848, 4.271, 8.392], [2.868, 0.084, 5.49], [5.616, 8.594, 5.984], [9.846, 3.314, 10.613], [0.703, 9.109, 5.907], [6.46, 7.375, 12.145], [2.78, 3.075, 12.047], [5.112, 0.027, 9.75], [10.112, 3.799, 6.058], [3.972, 2.647, 9.644], [3.503, 6.621, 9.006], [1.507, 2.741, 7.663], [4.388, 5.603, 9.72], [0.885, 8.982, 11.421], [5.349, 0.583, 11.286], [2.683, 7.764, 9.736], [0.893, 6.477, 18.002], [5.006, 9.215, 18.867], [9.925, 0.669, 22.511], [8.177, 10.053, 22.224], [8.25, 6.314, 17.901], [6.425, 9.731, 24.036], [8.176, 7.329, 22.032], [8.173, 2.079, 22.024], [8.053, 2.606, 16.468], [2.897, 0.749, 20.426], [10.281, 3.212, 19.225], [4.674, 8.583, 23.613], [10.166, 5.947, 20.298], [9.904, 0.954, 20.428], [1.174, 8.585, 23.617], [1.174, 4.806, 22.226], [2.846, 6.824, 15.425], [4.674, 10.054, 22.221], [8.174, 3.33, 23.61], [6.495, 1.111, 20.169], [8.175, 4.804, 22.224], [5.479, 3.744, 19.232], [9.74, 5.046, 18.507], [2.926, 2.038, 23.98], [2.929, 7.289, 23.989], [9.631, 3.932, 16.624], [6.424, 5.918, 22.515], [1.467, 0.866, 18.156], [6.249, 0.385, 18.119], [8.649, 8.801, 11.76], [4.672, 4.806, 22.225], [6.421, 7.29, 23.984], [6.424, 2.038, 23.978], [3.037, 6.074, 20.347], [2.606, 8.547, 19.807], [4.671, 7.33, 22.029], [4.405, 1.184, 18.29], [4.672, 2.08, 22.024], [9.921, 2.037, 23.983], [1.174, 10.055, 22.224], [2.924, 0.669, 22.509], [1.171, 7.332, 22.034], [8.102, 1.357, 18.153], [8.386, 2.206, 19.944], [8.176, 8.582, 23.615], [4.373, 2.405, 19.961], [2.923, 9.731, 24.037], [1.171, 2.082, 22.027], [4.673, 3.33, 23.61], [9.926, 9.729, 24.04], [9.922, 7.287, 23.992], [1.377, 6.986, 19.934], [9.924, 5.92, 22.518], [1.176, 1.983, 19.861], [1.173, 3.332, 23.612], [6.426, 0.667, 22.509], [2.923, 5.92, 22.517], [2.912, 10.003, 13.663], [7.42, 8.372, 14.376], [6.69, 9.392, 16.764], [4.961, 6.584, 18.045], [6.492, 5.243, 18.53], [4.614, 7.413, 19.884], [3.064, 10.146, 18.685], [6.424, 4.478, 24.038], [8.06, 4.112, 19.291], [6.215, 6.293, 20.322], [2.659, 3.285, 19.787], [4.532, 9.874, 14.654], [9.924, 4.478, 24.04], [1.242, 7.632, 16.266], [2.922, 4.478, 24.04], [1.472, 9.272, 14.72], [5.391, 6.684, 14.602], [6.256, 1.492, 16.342], [6.279, 9.995, 12.067], [10.199, 6.72, 15.358], [6.744, 4.233, 16.736], [8.926, 0.858, 15.561], [2.064, 1.382, 14.038], [7.845, 3.06, 14.5], [1.219, 4.025, 13.86], [4.636, 8.057, 16.338], [8.507, 7.934, 16.432], [3.17, 5.797, 13.505], [10.324, 9.011, 16.931], [5.76, 4.204, 10.884], [2.698, 9.003, 17.067], [5.914, 4.191, 14.67], [6.863, 10.603, 14.739], [0.522, 0.414, 16.117], [9.643, 4.717, 14.502]]}, "notes_on_the_results": {"known_limit": "Where our DFT code holds a lanthanide's 4f shell in the core, it uses pslibrary's PAW files with an added f projector. That projector was set by agreement with VASP, so a repeat in VASP isn't wholly independent. "}, "run_times": ["melt and quench of 2 cells with the learned potential PET-MAD, 64 runs (164 atoms): 2,172 to 5,386 s each on 4 vCPUs (AMD EPYC, Intel Xeon).", "r²SCAN relaxation in our DFT code, 128 runs (164 atoms): 154 to 1,190 s each on 16 vCPUs (AMD EPYC, Intel Xeon).", "HSE06 single point in our DFT code, 4 runs (164 atoms): 457 to 624 s each on 16 vCPUs (AMD EPYC)."]}